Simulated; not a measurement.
{"formula": "ScAgAl2", "space_group": "P4/mmm", "property": "relaxed structure and formation energy", "method": {"name": "r²SCAN", "program": "dft", "known_error": "On alloys and other crystals with few anions or none in our tests, it missed measured formation enthalpies by 0.05 eV per atom and volumes by 1.5% on average. Its competing phases and elements may have used any of our builds. Put on one zero, their energies agreed within 0.13 meV per atom in nine of ten, but about one magnetic run in fifty ended in another state."}, "notes": ["A learned potential took the relaxation's first steps, and DFT finished it. No distortion of lower symmetry was looked for, except any that an order of spins or orbitals brings, so the crystal may be unstable against one.", "The hull is built from a list of measured and predicted phases of these elements, in the same method. Most of those were relaxed by a learned potential and then loosely by DFT, which in a few left the potential's cell as it was.", "In our tests the cohesive energies of 22 transition metals missed by 0.4 eV per atom on average, and a compound carries its elements' errors in proportion.", "The states at the Fermi level are averaged over about 0.1 eV.", "The formation energy is relative to hcp Sc (ferromagnetic in r²SCAN, unlike the real metal; the moments lower that metal by about 40 meV per Sc atom), fcc Ag and fcc Al."], "values": {"formation_energy_eV_per_atom": -0.346, "energy_above_hull_meV_per_atom": 57, "cohesive_energy_eV_per_atom": 3.87, "band_gap_eV": 0.0, "states_at_fermi_level_per_eV_per_atom": 0.42, "unenhanced_sommerfeld_coefficient_mJ_per_K2_per_mol_of_atoms": 0.98, "density_g_per_cm3": 4.87, "volume_Å3_per_atom": 17.61, "magnetic_order": "none", "dimensions_of_bonding": 3, "is_polar": false, "nearest_neighbours_Å": {"Ag–Al": 2.92, "Sc–Al": 2.92}, "neighbours": {"Sc": "8 Al at 2.92 Å and 4 Ag at 2.92 Å [cuboctahedron]", "Ag": "8 Al at 2.92 Å and 4 Sc at 2.92 Å [cuboctahedron]", "Al": "4 Sc at 2.92 Å, 4 Ag at 2.92 Å and 4 Al at 2.92 Å [cuboctahedron]"}, "lowest_mixture_of_other_formulas": [{"formula": "ScAl3", "space_group": "Pm-3m", "share_of_atoms": 0.5, "formation_energy_eV_per_atom": -0.481, "structure_is_from": "the Materials Project"}, {"formula": "ScAg2Al", "space_group": "Fm-3m", "share_of_atoms": 0.5, "formation_energy_eV_per_atom": -0.327, "structure_is_from": "the Materials Project"}], "energy_above_that_mixture_meV_per_atom": 57}, "structure": {"cell": {"a": 4.136, "c": 4.118}, "sites": [["Sc", "1a", 0, 0, 0], ["Ag", "1c", 0.5, 0.5, 0], ["Al", "2e", 0, 0.5, 0.5]], "relaxed_in": "r²SCAN", "before_relaxation": {"source": "a calculated one from the Alexandria database", "space_group": "P4/mmm", "cell": {"a": 4.17, "c": 4.115}, "sites": [["Sc", "1a", 0, 0, 0], ["Ag", "1c", 0.5, 0.5, 0], ["Al", "2e", 0, 0.5, 0.5]]}}, "notes_on_the_results": {"notes": ["Another structure of this formula, one from Alexandria in space group Pnma, lies 38 meV per atom below the crystal. That structure has a formation energy of −0.384 eV per atom and 18.0 Å³ per atom, and is listed with 16 atoms in its primitive cell. On its own mesh of k-points, that structure's gap is zero in r²SCAN.", "No lower state came from starting with parallel or opposed spins."]}, "run_times": {"relaxation_and_ground_state": ["The learned potential PET-MAD, first guess at the structure, which DFT may not use (4 atoms): 8 s on 4 vCPUs (AMD EPYC).", "r²SCAN single point, 9 runs: from 8 s (4 atoms, 432 k-points, light settings) to 18 s (8 atoms, 216 k-points, spin-polarised, light settings) on 4 vCPUs (Intel Xeon), summing to 1.9 min.", "r²SCAN relaxation (4 atoms, 588 k-points, 6 steps): 18 s on 4 vCPUs (Intel Xeon).", "r²SCAN relaxation (4 atoms, 2,816 k-points, 5 steps): 17 s on 16 vCPUs (Intel Xeon).", "r²SCAN single point with band energies (4 atoms, 588 k-points, bands at 270 k-points): 12 s on 4 vCPUs (Intel Xeon).", "Together these used 15 vCPU-minutes."]}}